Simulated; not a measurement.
{"material": "SbI₃ on In₂Se₃-tet", "family": "stacked monolayers of unlike semiconductors", "design": {"first": "In2Se3-tet", "second": "SbI3"}, "what": "The band offsets of one monolayer on another. The barrier for an electron is the second sheet's conduction edge less the first's, and for a hole the first's valence edge less the second's. Where a sheet's two faces are of different elements, the one named last faces the other sheet. A polar sheet's free structure may be given either way up. No sheet's stability was tested. Structures are Cartesian, in Å.", "method": "Each free sheet is relaxed in r²SCAN+rVV10 within its structure type, after a rough relaxation in PBEsol. Its band edges against the vacuum are HSE06's, with r²SCAN's shift by spin–orbit coupling. A slightly strained common cell, relaxed in r²SCAN+rVV10, adds the dipole that joining makes. It stands for a twisted or incommensurate stack, on which the spacing and binding depend. The sheets' mixing of states and screening of each other are left out, as are excitons, and an alloy is one ordered cell. All is in VASP, without spin polarisation.", "check_against_measurements": {"summary": "No barrier for electrons was scored against a measurement in this family. Five between dichalcogenides of Mo, W or Pt were missed by 0.07 eV on average (Baranowski 2017, Li 2021, Catanzaro 2023, Zhao 2024, Zhang 2025). The one that was found for another sheet, from MoS₂ into BN, is converted from two measurements for holes that disagree (Xing 2020, Huberich 2026), and the calculation is 1.3 eV under their mean. The barrier for holes failed its check, mostly through doubtful measurements that it missed by up to 2.8 eV, as from WSe₂ into SnS₂ (Zribi 2019). It was 0.4 to 0.5 eV too small into BN from three dichalcogenides (Ulstrup 2019, Sushko 2020, Magorrian 2022), and 0.4 too large from MoSe₂ into PbI₂ (Xiao 2020). From WS₂ into GaS it is 0.97 eV, against 0.58 for stoichiometric GaS and 0.92 for a sulphur-poor film (Lu 2021). The least change below is a guess from those misses. No binding energy was checked.", "properties": {"barrier for electrons": {"bar": "unchecked", "least_change_taken_as_resolved": "0.6 eV"}}, "failed": {"barrier for holes": "an error in a change of 1.12 eV, against a bar of 0.35 and 1.07 for predicting no change, mostly through three doubtful measurements among nine"}}, "caution": "Some of these results are doubtful; see the notes after them.", "first": {"name": "In2Se3-tet", "formula": "In2Se3", "structure_type": "the polar α form, whose octahedral In is nearer the other sheet for oct, and whose tetrahedral In for tet", "edges_against_the_facing_vacuum_eV": {"r2SCAN": {"valence": -5.31, "conduction": -4.104}, "HSE06": {"valence": -5.556, "conduction": -3.999}, "HSE06_with_spin_orbit_shift": {"valence": -5.501, "conduction": -3.997}}, "edges_in_this_cell's_zone": ["Γ", "Γ"], "gap_eV": 1.504, "least_direct_gap_eV": 1.504, "vacuum_rise_from_far_to_facing_side_eV": -1.433, "before_relaxing": {"symbols": ["Se", "In", "Se", "In", "Se"], "cell": [[4.0348, 0.0, 0.0], [-2.0174, 3.494239, 0.0], [0.0, 0.0, 20.217328]], "positions": [[0.0, 0.0, 7.0], [0.0, 2.329493, 8.199109], [0.0, 2.329493, 10.819109], [2.0174, 1.164746, 12.018218], [0.0, 0.0, 13.217328]]}, "relaxed": {"symbols": ["Se", "In", "Se", "In", "Se"], "cell": [[4.032916, 0.0, 0.0], [-2.016458, 3.492607, 0.0], [0.0, 0.0, 20.744168]], "positions": [[0.0, 0.0, 7.0], [-0.0, 2.328405, 8.237844], [-0.0, 2.328405, 10.748834], [2.016458, 1.164202, 12.42927], [0.0, 0.0, 13.744168]]}}, "second": {"name": "SbI3", "formula": "SbI3", "structure_type": "a honeycomb of octahedra, like BiI₃", "edges_against_the_facing_vacuum_eV": {"r2SCAN": {"valence": -6.303, "conduction": -3.848}, "HSE06": {"valence": -6.57, "conduction": -3.783}, "HSE06_with_spin_orbit_shift": {"valence": -6.431, "conduction": -4.015}}, "edges_in_this_cell's_zone": ["0.33 Å⁻¹ from Γ", "Γ"], "gap_eV": 2.416, "least_direct_gap_eV": 2.592, "vacuum_rise_from_far_to_facing_side_eV": 0.0, "before_relaxing": {"symbols": ["I", "I", "I", "Sb", "I", "I", "Sb", "I"], "cell": [[7.034205, 0.0, 0.0], [-3.517102, 6.0918, 0.0], [0.0, 0.0, 17.204883]], "positions": [[1.172367, 2.0306, 7.0], [2.344735, 0.0, 10.204883], [4.68947, -0.0, 7.0], [0.0, 4.0612, 8.602441], [2.344735, 4.0612, 10.204883], [-2.344735, 4.0612, 7.0], [3.517102, 2.0306, 8.602441], [-1.172367, 2.0306, 10.204883]]}, "relaxed": {"symbols": ["I", "I", "I", "Sb", "I", "I", "Sb", "I"], "cell": [[7.439989, 0.0, 0.0], [-3.719994, 6.443219, 0.0], [0.0, 0.0, 17.555142]], "positions": [[1.267696, 2.195714, 7.0], [2.535392, 0.0, 10.555142], [4.904597, 0.0, 7.0], [0.0, 4.295479, 8.777571], [2.452298, 4.247505, 10.555142], [-2.452298, 4.247505, 7.0], [3.719994, 2.14774, 8.777571], [-1.267696, 2.195714, 10.555142]]}}, "alignment": "type II, with electrons in SbI₃ and holes in In₂Se₃-tet, 1.47 eV apart", "barriers_from_first_into_second_eV": {"electron": -0.034, "hole": 0.946}, "stack": {"principal_strains": [[0.0117, 0.0117], [-0.0113, -0.0113]], "spacing_A": 3.641, "rigid_binding_meV_per_A2": 10.47, "rise_of_second_sheet_by_the_dipole_eV": -0.016, "before_relaxing": {"symbols": ["Se", "In", "Se", "In", "Se", "Se", "In", "Se", "In", "Se", "Se", "In", "Se", "In", "Se", "Se", "In", "Se", "In", "Se", "Se", "In", "Se", "In", "Se", "Se", "In", "Se", "In", "Se", "Se", "In", "Se", "In", "Se", "Se", "In", "Se", "In", "Se", "Se", "In", "Se", "In", "Se", "Se", "In", "Se", "In", "Se", "Se", "In", "Se", "In", "Se", "Se", "In", "Se", "In", "Se", "Se", "In", "Se", "In", "Se", "I", "I", "I", "Sb", "I", "I", "Sb", "I", "I", "I", "I", "Sb", "I", "I", "Sb", "I", "I", "I", "I", "Sb", "I", "I", "Sb", "I", "I", "I", "I", "Sb", "I", "I", "Sb", "I"], "cell": [[14.711407, 0.0, 0.0], [-7.355702, 12.740453, 0.0], [0.0, 0.0, 27.77331]], "positions": [[-3.394939, 11.760418, 13.744168], [-1.697469, 10.127027, 12.506324], [-1.697469, 10.127027, 9.995334], [-3.960763, 9.473671, 8.314898], [-3.394939, 11.760418, 7.0], [0.565825, 10.780383, 13.744168], [2.263295, 9.146992, 12.506324], [2.263295, 9.146992, 9.995334], [1e-06, 8.493636, 8.314898], [0.565825, 10.780383, 7.0], [4.526588, 9.800349, 13.744168], [6.224058, 8.166957, 12.506324], [6.224058, 8.166957, 9.995334], [3.960764, 7.513601, 8.314898], [4.526588, 9.800349, 7.0], [8.487351, 8.820314, 13.744168], [10.184821, 7.186922, 12.506324], [10.184821, 7.186922, 9.995334], [7.921528, 6.533566, 8.314898], [8.487351, 8.820314, 7.0], [-2.263293, 7.840279, 13.744168], [-0.565822, 6.206887, 12.506324], [-0.565822, 6.206887, 9.995334], [-2.829116, 5.553531, 8.314898], [-2.263293, 7.840279, 7.0], [1.697471, 6.860244, 13.744168], [3.394941, 5.226852, 12.506324], [3.394941, 5.226852, 9.995334], [1.131647, 4.573496, 8.314898], [1.697471, 6.860244, 7.0], [5.658234, 5.880209, 13.744168], [7.355704, 4.246817, 12.506324], [7.355704, 4.246817, 9.995334], [5.09241, 3.593461, 8.314898], [5.658234, 5.880209, 7.0], [9.618998, 4.900174, 13.744168], [11.316468, 3.266783, 12.506324], [11.316468, 3.266783, 9.995334], [9.053174, 2.613427, 8.314898], [9.618998, 4.900174, 7.0], [-1.131646, 3.920139, 13.744168], [0.565824, 2.286748, 12.506324], [0.565824, 2.286748, 9.995334], [13.013937, 1.633392, 8.314898], [-1.131646, 3.920139, 7.0], [2.829117, 2.940105, 13.744168], [4.526587, 1.306713, 12.506324], [4.526587, 1.306713, 9.995334], [2.263293, 0.653357, 8.314898], [2.829117, 2.940105, 7.0], [6.789881, 1.96007, 13.744168], [8.487351, 0.326678, 12.506324], [8.487351, 0.326678, 9.995334], [-1.131646, 12.413775, 8.314898], [6.789881, 1.96007, 7.0], [10.750644, 0.980035, 13.744168], [5.092412, 12.087096, 12.506324], [5.092412, 12.087096, 9.995334], [2.829118, 11.43374, 8.314898], [10.750644, 0.980035, 7.0], [0.0, 0.0, 13.744168], [-5.658232, 11.107062, 12.506324], [-5.658232, 11.107062, 9.995334], [6.789881, 10.453705, 8.314898], [0.0, 0.0, 7.0], [-2.114516, 4.369387, 20.77331], [10.090221, 4.369387, 17.218168], [8.919039, 2.340839, 20.77331], [0.31, 4.416818, 18.995739], [-0.943334, 2.34084, 17.218168], [1.481183, 6.540227, 20.77331], [11.343556, 2.293409, 18.995739], [-0.861181, 6.540227, 17.218168], [5.241187, 4.369387, 20.77331], [2.734518, 4.369387, 17.218168], [1.563335, 2.340839, 20.77331], [7.665704, 4.416818, 18.995739], [6.412369, 2.34084, 17.218168], [8.836887, 6.540227, 20.77331], [3.987853, 2.293409, 18.995739], [6.494522, 6.540227, 17.218168], [-5.792367, 10.739614, 20.77331], [6.41237, 10.739614, 17.218168], [5.241187, 8.711066, 20.77331], [-3.367851, 10.787045, 18.995739], [-4.621185, 8.711067, 17.218168], [5.159034, 0.17, 20.77331], [7.665705, 8.663636, 18.995739], [2.81667, 0.17, 17.218168], [1.563336, 10.739614, 20.77331], [-0.943333, 10.739614, 17.218168], [-2.114516, 8.711066, 20.77331], [3.987853, 10.787045, 18.995739], [2.734518, 8.711067, 17.218168], [12.514738, 0.17, 20.77331], [0.310002, 8.663636, 18.995739], [10.172373, 0.17, 17.218168]]}, "relaxed": {"symbols": ["Se", "In", "Se", "In", "Se", "Se", "In", "Se", "In", "Se", "Se", "In", "Se", "In", "Se", "Se", "In", "Se", "In", "Se", "Se", "In", "Se", "In", "Se", "Se", "In", "Se", "In", "Se", "Se", "In", "Se", "In", "Se", "Se", "In", "Se", "In", "Se", "Se", "In", "Se", "In", "Se", "Se", "In", "Se", "In", "Se", "Se", "In", "Se", "In", "Se", "Se", "In", "Se", "In", "Se", "Se", "In", "Se", "In", "Se", "I", "I", "I", "Sb", "I", "I", "Sb", "I", "I", "I", "I", "Sb", "I", "I", "Sb", "I", "I", "I", "I", "Sb", "I", "I", "Sb", "I", "I", "I", "I", "Sb", "I", "I", "Sb", "I"], "cell": [[14.711407, 0.0, 0.0], [-7.355702, 12.740453, 0.0], [0.0, 0.0, 27.937934]], "positions": [[-3.38965, 11.755384, 13.704143], [-1.695276, 10.128546, 12.487093], [-1.695281, 10.126225, 9.97023], [-3.959612, 9.471274, 8.29821], [-3.396205, 11.758422, 7.000748], [0.574975, 10.780754, 13.702621], [2.268135, 9.142108, 12.487595], [2.263283, 9.145282, 9.970348], [-0.000111, 8.493471, 8.295779], [0.565489, 10.778576, 7.0], [4.525824, 9.799452, 13.70902], [6.222551, 8.168326, 12.484056], [6.222576, 8.165691, 9.967798], [3.960821, 7.514004, 8.293057], [4.525639, 9.802207, 7.000586], [8.477837, 8.820715, 13.704088], [10.183588, 7.197013, 12.484196], [10.184409, 7.19113, 9.967742], [7.924983, 6.533612, 8.295977], [8.487127, 8.821696, 7.001164], [-2.265717, 7.843873, 13.709632], [-0.567528, 6.209332, 12.487131], [-0.566023, 6.209346, 9.970201], [-2.829005, 5.552816, 8.292767], [-2.262226, 7.840625, 7.000193], [1.696456, 6.857588, 13.71117], [3.387525, 5.222994, 12.485188], [3.392114, 5.224376, 9.968706], [1.132629, 4.575581, 8.298082], [1.696361, 6.861017, 7.000166], [5.649992, 5.872346, 13.692669], [7.352744, 4.248377, 12.474993], [7.354542, 4.246857, 9.962483], [5.090499, 3.596684, 8.295962], [5.659968, 5.880799, 7.000678], [9.612259, 4.908419, 13.681297], [11.319345, 3.272169, 12.477322], [11.316485, 3.269458, 9.963093], [9.051555, 2.610085, 8.295595], [9.617881, 4.898553, 7.000568], [-1.133433, 3.928203, 13.702235], [0.562565, 2.285847, 12.488044], [0.56448, 2.287431, 9.971342], [13.015085, 1.633759, 8.296157], [-1.129496, 3.920225, 7.000051], [2.830942, 2.929355, 13.698356], [4.522573, 1.301941, 12.479601], [4.527299, 1.305394, 9.964712], [2.263005, 0.652781, 8.296731], [2.827912, 2.939764, 7.000831], [6.796801, 1.9542, 13.677064], [8.49441, 0.321324, 12.47765], [8.49102, 0.325063, 9.963693], [-1.131998, 12.413893, 8.292633], [6.788499, 1.961814, 7.000362], [10.756833, 0.990955, 13.687276], [5.097461, 12.083772, 12.488684], [5.093038, 12.08619, 9.971729], [2.826358, 11.433767, 8.298071], [10.752111, 0.979139, 7.000546], [0.00176, 0.002557, 13.717499], [-5.658103, 11.108731, 12.489946], [-5.658056, 11.107193, 9.972866], [6.78919, 10.455557, 8.296223], [0.000748, 0.000642, 7.003006], [-2.124612, 4.382278, 20.933675], [10.110146, 4.373367, 17.358991], [8.909545, 2.326043, 20.936766], [0.311655, 4.416936, 19.137019], [-0.933581, 2.310668, 17.341232], [1.495878, 6.541639, 20.932156], [11.346316, 2.295144, 19.147494], [-0.878946, 6.535509, 17.325829], [5.23441, 4.386446, 20.936761], [2.741806, 4.402161, 17.345686], [1.551686, 2.327763, 20.937209], [7.664288, 4.418034, 19.157346], [6.414332, 2.332057, 17.361594], [8.855602, 6.542508, 20.937058], [3.984512, 2.291263, 19.146062], [6.486642, 6.548746, 17.343508], [-5.799931, 10.756065, 20.937328], [6.426691, 10.755613, 17.327598], [5.237026, 8.692522, 20.934129], [-3.368971, 10.784163, 19.13898], [-4.599516, 8.696269, 17.335746], [5.175651, 0.173186, 20.933589], [7.664311, 8.664589, 19.142438], [2.790803, 0.181171, 17.336613], [1.554384, 10.75096, 20.932498], [-0.944661, 10.755353, 17.330964], [-2.123039, 8.698041, 20.932651], [3.989625, 10.789023, 19.140053], [2.74026, 8.695878, 17.324619], [12.53271, 0.162804, 20.937934], [0.31202, 8.662157, 19.136912], [10.143435, 0.154177, 17.35768]]}}, "notes_on_the_results": {"warnings": ["One barrier is too near zero for this method to settle the type of alignment."]}, "run_times": ["r²SCAN+rVV10 relaxation of a free sheet in VASP, on 8×8 k-points (5 atoms): 721 s on 16 vCPUs (AMD EPYC).", "r²SCAN and HSE06 bands of a free sheet in VASP, on 12×12 k-points (5 atoms): 525 s on 16 vCPUs (Intel Xeon).", "r²SCAN bands of a free sheet with spin–orbit coupling in VASP, on 24×24 k-points (5 atoms): 746 s on 16 vCPUs (AMD EPYC).", "r²SCAN+rVV10 relaxation of a free sheet in VASP, on 5×5 k-points (8 atoms): 1,264 s on 16 vCPUs (Intel Xeon).", "r²SCAN and HSE06 bands of a free sheet in VASP, on 6×6 k-points (8 atoms): 118 s on 60 vCPUs (AMD EPYC).", "r²SCAN bands of a free sheet with spin–orbit coupling in VASP, on 6×6 k-points (8 atoms): 300 s on 60 vCPUs (Intel Xeon).", "r²SCAN+rVV10 search for the stack's spacing in VASP, on 2×2 k-points (97 atoms): 5,467 s on 60 vCPUs (Intel Xeon).", "r²SCAN+rVV10 relaxation of the stack in VASP, on 2×2 k-points (97 atoms): 4,124 s on 60 vCPUs (Intel Xeon).", "r²SCAN+rVV10 energy and dipole of the stack in VASP, on 2×2 k-points (97 atoms): 1,945 s on 60 vCPUs (Intel Xeon).", "r²SCAN+rVV10 energy and dipole of the stack's lower sheet in VASP, on 2×2 k-points (65 atoms): 898 s on 60 vCPUs (Intel Xeon).", "r²SCAN+rVV10 energy and dipole of the stack's upper sheet in VASP, on 2×2 k-points (32 atoms): 278 s on 60 vCPUs (Intel Xeon)."]}